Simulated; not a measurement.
{"material": "MoSSe (Se–Mo–S from the bottom) on WSe₂, parallel", "series": ["One layer on WSe₂, parallel, on a common lattice: the upper layer changes", "MoSSe (Se–Mo–S from the bottom) on one layer, parallel, on a common lattice: the lower layer changes"], "method": "Plane-wave PAW DFT in VASP, with static nuclei and a dipole correction, for a free-standing stack. It's relaxed in r²SCAN+rVV10 at 380 eV and 12×12 k-points, and again in each of rev-vdW-DF2, optB86b-vdW and LDA, on that method's own lattice. The layers are strained to one lattice, at which their tensions cancel, so there is no moiré. HSE06-D3(BJ) gives single points on the r²SCAN+rVV10 structures, at 350 eV and 9×9 k-points. The RPA is a single point on PBEsol's orbitals at the r²SCAN+rVV10 structures, at 350 eV and 6×6 k-points in a cell 21 Å high, extrapolated from a response of up to 150 eV, without its long-wave term. Levels are generalised Kohn–Sham ones, on the mesh and the lines of symmetry, or for HSE06 on its mesh and at the main method's edges and valleys. Spin–orbit coupling is left out unless it's named, and starts with spin were tried in r²SCAN+rVV10. Each layer's type of structure is assumed, and it may never have been made in that form. The whole upper layer is shifted along the cell's long diagonal, and at each shift only its mean place in the plane is held. Each stacking keeps its symmetry, which in the hollows is threefold. Barriers and stresses are read from a Fourier series through those energies and slopes. Real bilayers switch by moving their walls, so the barrier gives no coercive field. The FFT grids are set by hand, so that compared runs share them, and VASP warns wherever one is under its accurate size.", "definitions": "In the eclipsed stacking the facing anions lie over each other, and the hollow ones are a third and two thirds of the cell's long diagonal from it. A stacking's letters are its planes' sites from the bottom, with capitals for the anions and a space between layers. Two layers are parallel if the sites run the same way from the first plane of each to its second. The binding energy is against the layers alone on the same lattice, per area of one interface, and a spacing is between the facing planes of atoms. The potential's step is the electrostatic potential in the vacuum above less that below, and so is positive where the dipole points up. An electron's vacuum level is that much higher below than above. The polarisation is the dipole per area, which is ε₀ times the step. The moved electrons are those that cross the middle of a gap as the layers are put together.", "known_errors": ["Against measurements, r²SCAN+rVV10's mean absolute error, as a share of their mean, is 16% for the steps of BN's and four dichalcogenides' parallel stacks of 2 to 6 layers (chiefly Wang et al., arXiv:2108.07659, and Cao et al., arXiv:2407.20303; 14 values, mostly too low; 18% in changes between like cases, with 13 of 16 the right way; mark met); 2.8% for a BN bilayer's steps up to 1.7 GPa (arXiv:2609.30491; 5 values, mostly too high; 13% in changes between like cases, with 10 of 10 the right way; mark met); 6% for the splittings at K between the layers of WSe₂ (2 values; 36% in changes between like cases, with 1 of 1 the right way; mark met); 7% for bilayers' shear modes (10 values, mostly too low; 29% in changes between like cases, with 4 of 4 the right way; mark met); 6% for their breathing modes (7 values, mostly too low; 48% in changes between like cases, with 5 of 5 the right way; mark met); 51% for a shear wall's width in WS₂ (Weston et al., arXiv:1911.12664, who don't define it; 1 value, too high; mark missed); 0.3% for hexagonal layers' lattice constants, against their bulk crystals' (11 values, mostly too high; 2.2% in changes between like cases, with 53 of 53 the right way; mark met); 1.6% for the distances between layers' middles, against their bulk crystals' (13 values, mostly too high; 3.4% in changes between like cases, with 67 of 67 the right way; mark met). The marks are our own, and were set beforehand.", "Barriers and binding energies weren't checked against measurements. In an early sample of these bilayers, the bridge's energy differs from the RPA's by 6% (40 cases, and 30% at worst) in r²SCAN+rVV10, and by 77% (40 cases, mostly above, and 124% at worst) in HSE06-D3(BJ). Neither the RPA nor HSE06-D3(BJ) has its own spacings, on which that energy depends steeply.", "The LDA has no long-range dispersion. Its binding energies in an early sample of bilayers differ from r²SCAN+rVV10's by 34% (144 cases, mostly below, and 50% at worst).", "In an early sample, Quantum ESPRESSO differs from VASP by 7% (47 cases, mostly below, and at worst −9.9 against +1.9 mV) in the step, and 11% (56 cases, mostly below, and 18% at worst) in the bridge's energy. Each such percentage is the sum of the differences' sizes over the sum of the values'. A later case can differ by more than the sample's worst.", "A Janus layer's own step differs between the codes through Quantum ESPRESSO's potentials, which were made for PBE. In one MoSSe layer its step is 11% under VASP's with PseudoDojo's and 5% over with SG15's, while harder potentials move VASP's by under 2%.", "Band edges and gaps weren't checked against measurements. These methods' gaps, HSE06's included, are usually under a free layer's quasiparticle gap."], "layers_from_the_bottom": [{"layer": "WSe₂", "structure": "trigonal prismatic (H)", "r²SCAN+rVV10": {"own_lattice_constant_A": 3.303, "strain_percent": -1.04, "size_of_its_own_step_V": 0.0}}, {"layer": "MoSSe (Se–Mo–S from the bottom)", "structure": "trigonal prismatic (H)", "r²SCAN+rVV10": {"own_lattice_constant_A": 3.236, "strain_percent": 1.03, "size_of_its_own_step_V": 0.732}}], "symmetry": "The two hollow stackings aren't related by symmetry, so they can differ in energy, and their dipoles needn't be opposite.", "lattice_constant_A": {"r²SCAN+rVV10": 3.269, "rev-vdW-DF2": 3.263, "optB86b-vdW": 3.26, "LDA": 3.216}, "binding_energy_in_the_lower_hollow_meV_per_A2": {"r²SCAN+rVV10": 21.22, "LDA": 12.51}, "stackings": {"first hollow": {"sites": "AbA BcB", "spacing_A": {"r²SCAN+rVV10": 3.296, "rev-vdW-DF2": 3.195, "optB86b-vdW": 3.208, "LDA": 3.087}, "potential's_step_mV": {"r²SCAN+rVV10": -803.5, "rev-vdW-DF2": -822.8, "optB86b-vdW": -824.3, "LDA": -814.2, "HSE06-D3(BJ)": -835.8}, "upward_force_left_on_the_upper_layer_eV_per_A_per_cell": {"HSE06-D3(BJ)": -0.157}, "electrons_moved_up_1e12_per_cm2": {"r²SCAN+rVV10": [2.15]}, "shear_mode_of_rigid_layers_per_cm": {"r²SCAN+rVV10": 15.7, "optB86b-vdW": 16.8, "LDA": 19.0}, "breathing_mode_of_rigid_layers_per_cm": {"r²SCAN+rVV10": 27.9, "rev-vdW-DF2": 29.0, "optB86b-vdW": 28.6, "LDA": 29.1}, "gap_eV": {"r²SCAN+rVV10": 1.282, "rev-vdW-DF2": 1.279, "rev-vdW-DF2 with spin–orbit coupling": 1.07, "optB86b-vdW": 1.298, "LDA": 1.257, "HSE06": 1.664}, "valence_and_conduction_edges_against_the_vacuum_above_eV": {"r²SCAN+rVV10": [-6.015, -4.733], "rev-vdW-DF2": [-6.041, -4.762], "rev-vdW-DF2 with spin–orbit coupling": [-5.884, -4.814], "optB86b-vdW": [-6.005, -4.707], "LDA": [-6.019, -4.763], "HSE06": [-6.256, -4.592]}, "their_places": {"r²SCAN+rVV10": ["Γ, with 26% and 74% on the layers from the bottom", "K, with 0% and 100% on the layers from the bottom"], "rev-vdW-DF2 with spin–orbit coupling": ["K, with 100% and 0% on the layers from the bottom", "0.55 of the way from Γ to K, with 60% and 40% on the layers from the bottom"], "HSE06": ["Γ, with 28% and 72% on the layers from the bottom", "K, with 0% and 100% on the layers from the bottom"]}}, "second hollow": {"sites": "AbA CaC", "energy_over_the_first_hollow_meV_per_cell": {"r²SCAN+rVV10": 0.65, "rev-vdW-DF2": 0.43, "optB86b-vdW": 0.38, "LDA": 0.55, "HSE06-D3(BJ)": 1.44, "RPA@PBEsol": 1.48}, "spacing_A": {"r²SCAN+rVV10": 3.302, "rev-vdW-DF2": 3.197, "optB86b-vdW": 3.21, "LDA": 3.09}, "potential's_step_mV": {"r²SCAN+rVV10": -721.0, "rev-vdW-DF2": -729.6, "optB86b-vdW": -736.1, "LDA": -696.9, "HSE06-D3(BJ)": -757.2}, "upward_force_left_on_the_upper_layer_eV_per_A_per_cell": {"HSE06-D3(BJ)": -0.157}, "electrons_moved_up_1e12_per_cm2": {"r²SCAN+rVV10": [-0.29]}, "shear_mode_of_rigid_layers_per_cm": {"r²SCAN+rVV10": 15.5, "optB86b-vdW": 16.7, "LDA": 18.8}, "breathing_mode_of_rigid_layers_per_cm": {"r²SCAN+rVV10": 27.8, "rev-vdW-DF2": 28.9, "optB86b-vdW": 28.5, "LDA": 29.0}, "gap_eV": {"r²SCAN+rVV10": 1.266, "rev-vdW-DF2": 1.255, "rev-vdW-DF2 with spin–orbit coupling": 1.022, "optB86b-vdW": 1.263, "LDA": 1.27, "HSE06": 1.614}, "valence_and_conduction_edges_against_the_vacuum_above_eV": {"r²SCAN+rVV10": [-5.993, -4.727], "rev-vdW-DF2": [-6.008, -4.753], "rev-vdW-DF2 with spin–orbit coupling": [-5.785, -4.762], "optB86b-vdW": [-5.962, -4.699], "LDA": [-5.983, -4.713], "HSE06": [-6.199, -4.585]}, "their_places": {"r²SCAN+rVV10": ["Γ, with 31% and 69% on the layers from the bottom", "K, with 0% and 100% on the layers from the bottom"], "rev-vdW-DF2 with spin–orbit coupling": ["K, with 99% and 1% on the layers from the bottom", "K, with 0% and 100% on the layers from the bottom"], "HSE06": ["K, with 99% and 1% on the layers from the bottom", "K, with 0% and 100% on the layers from the bottom"]}}, "bridge": {"sites": "midway between the hollows", "energy_over_the_first_hollow_meV_per_cell": {"r²SCAN+rVV10": 14.13, "LDA": 18.4, "HSE06-D3(BJ)": 27.4, "RPA@PBEsol": 15.15}, "spacing_A": {"r²SCAN+rVV10": 3.398, "LDA": 3.232}, "potential's_step_mV": {"r²SCAN+rVV10": -757.1, "LDA": -746.7, "HSE06-D3(BJ)": -791.9}, "upward_force_left_on_the_upper_layer_eV_per_A_per_cell": {"HSE06-D3(BJ)": -0.145}}, "eclipsed": {"sites": "AbA AbA", "energy_over_the_first_hollow_meV_per_cell": {"r²SCAN+rVV10": 67.03, "LDA": 67.42, "HSE06-D3(BJ)": 130.88}, "spacing_A": {"r²SCAN+rVV10": 3.876, "rev-vdW-DF2": 3.796, "optB86b-vdW": 3.801, "LDA": 3.817}, "potential's_step_mV": {"r²SCAN+rVV10": -740.0, "rev-vdW-DF2": -749.1, "optB86b-vdW": -753.4, "LDA": -722.4, "HSE06-D3(BJ)": -777.6}, "upward_force_left_on_the_upper_layer_eV_per_A_per_cell": {"HSE06-D3(BJ)": -0.117}}}, "sliding_between_the_hollows": {"change_in_the_step_from_the_first_to_the_second_mV": {"r²SCAN+rVV10": 82.5, "rev-vdW-DF2": 93.1, "optB86b-vdW": 88.3, "LDA": 117.3, "HSE06-D3(BJ)": 78.5}, "half_the_change_in_polarisation_pC_per_m": {"r²SCAN+rVV10": 0.365, "rev-vdW-DF2": 0.412, "optB86b-vdW": 0.391, "LDA": 0.519, "HSE06-D3(BJ)": 0.348}, "methods_agree_on_that_change's_sign": "yes", "methods_agree_on_the_lower_hollow": "yes", "barrier_from_the_lower_hollow_meV_per_cell": {"r²SCAN+rVV10": 14.13, "LDA": 18.4}, "barrier_from_the_lower_hollow_meV_per_A2": {"r²SCAN+rVV10": 1.527, "LDA": 2.054}, "barrier_from_the_higher_hollow_meV_per_cell": {"r²SCAN+rVV10": 13.48, "LDA": 17.85}, "largest_shear_stress_out_of_the_lower_hollow_MPa": {"r²SCAN+rVV10": 405.0, "LDA": 564.0}}, "r²SCAN+rVV10_along_the_long_diagonal": {"shift_from_the_eclipsed_stacking_A": [0.0, 0.944, 1.887, 2.359, 2.831, 3.303, 3.774, 4.718], "energy_meV_per_cell": [67.03, 41.84, 0.0, 7.92, 14.13, 8.34, 0.65, 41.94], "spacing_A": [3.876, 3.632, 3.296, 3.352, 3.398, 3.355, 3.302, 3.632], "potential's_step_mV": [-740.0, -754.4, -803.5, -786.3, -757.1, -732.7, -721.0, -740.4]}, "second_code": {"method": "rev-vdW-DF2 in Quantum ESPRESSO, with PseudoDojo's norm-conserving potentials at 90 Ry, on VASP's structures", "bridge's_energy_over_the_first_hollow_meV_per_cell": {"Quantum ESPRESSO": 13.38}, "first_hollow's_step_mV": {"VASP": -822.8, "Quantum ESPRESSO": -752.8}}, "r²SCAN+rVV10_structure_in_the_first_hollow": {"cell_A": [[2.8308, -1.6344, 0.0], [2.8308, 1.6344, 0.0], [0.0, 0.0, 24.0]], "fractional_positions": {"Se": "0.0000 0.0000 0.2947; 0.0000 0.0000 0.4347; 0.3333 0.3333 0.5720", "W": "0.3333 0.3333 0.3647", "Mo": "0.6667 0.6667 0.6422", "S": "0.3333 0.3333 0.7053"}}, "run_times": ["rev-vdW-DF2 single point in Quantum ESPRESSO, 3 runs (6 atoms): 324 to 389 s each on 16 vCPUs (AMD EPYC)."]}